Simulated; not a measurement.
{"formula": "Li3ScRh2O6", "space_group": "C2/m", "property": "spin–orbit splittings at the band edges", "method": {"name": "r²SCAN with spin–orbit coupling", "program": "dft", "known_error": "In our tests on 11 semiconductors with no atom heavier than tellurium, r²SCAN's split-off energies were typically 5% under the measured ones (in Carrier and Wei, arXiv:cond-mat/0403409), while its gaps are usually too narrow, and its spin splittings have had only one test against measurement (Sakano et al., arXiv:1205.3005)."}, "notes": ["The bands, and so the gap, were made self-consistent with spin–orbit coupling, with no atom moved.", "The crystal has an inversion, which with time reversal keeps every level twofold, so no band's spins are split.", "Coordinates of k are in the reciprocal axes of the conventional cell.", "The remaining notes are on the crystal's structure and ground state.", "In our tests on compounds of Rh, Ir, Pd, Pt or Au with oxygen or a halogen, the gap in r²SCAN was typically 30 to 50% narrower than HSE06's, which may itself be too wide."], "values": {"r²SCAN_gap_without_the_coupling_eV": 1.87, "r²SCAN_gap_with_the_coupling_eV": 1.87, "valence_top_at": "zone-boundary point k = (1, 0, 0)", "conduction_bottom_at": "near k = (0.01, 0.3, −0.5)", "valence_spin_splitting_meV": 0, "valence_spin_splitting_coefficient_α_eV_Å": 0, "conduction_spin_splitting_meV": 0, "conduction_spin_splitting_coefficient_α_eV_Å": 0}, "structure": {"cell": {"a": 12.917, "b": 3.064, "c": 5.945, "beta": 103.91}, "sites": [["Li", "2a", 0, 0, 0], ["Li", "4i", 0.3295, 0, 0.6707], ["Sc", "2c", 0, 0, 0.5], ["Rh", "4i", 0.3349, 0, 0.1711], ["O", "4i", 0.1686, 0, 0.5969], ["O", "4i", 0.1717, 0, 0.0643], ["O", "4i", 0.498, 0, 0.7414]], "relaxed_in": "r²SCAN", "starting_structure": "a calculated one from the Alexandria database"}, "ground_state": {"method": "r²SCAN", "program": "dft", "energy_above_hull_meV_per_atom": 1, "magnetic_order": "none"}, "notes_on_the_results": {"notes": ["Without the coupling, neither edge is a threefold level that lies clear of the other bands, so no split-off energy is given."]}, "run_times": {"this_property": ["r²SCAN+SOC single point with band energies (12 atoms, 96 k-points, with a search for the band edges over many further k-points): 11 s on 16 vCPUs (Intel Xeon)."]}}